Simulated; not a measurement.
{"formula": "C10H22Cl2CuN2O8S2", "space_group": "P-1", "property": "Bader charges", "method": {"name": "r²SCAN+rVV10, with Bader's analysis of the density", "program": "our DFT code", "known_error": "In our tests on over 100 crystals, our DFT code's and VASP's mean charges of an element differed by 0.01 e in the median, and by about 0.3 e at most, in perchlorates, where our DFT code's match a calculation with all the electrons."}, "notes": ["Sites are numbered by element in the order of the structure's list, and are given only where an element's atoms differ by 0.05 e or more.", "A Bader charge is not an oxidation state: in a salt it's usually smaller, and in an alloy it also counts how the atoms share the space.", "Our own script averages the atoms' charges, and gives any maximum of the density on a bond between two like atoms of a non-metal or metalloid to those atoms.", "The remaining notes are on the crystal's structure and ground state.", "Without a U, the gap in r²SCAN+rVV10 of a compound with moments on an open d shell can be several times too narrow.", "r²SCAN+rVV10 can choose the wrong magnetic order, or give one to a crystal that really has none."], "caution": "The crystal's structure or ground state is in some doubt; see the notes after the results.", "structure": {"cell": {"a": 6.844, "b": 8.028, "c": 9.39, "alpha": 98.33, "beta": 111.37, "gamma": 110.43}, "sites": [["N", "2i", 0.2528, 0.242, 0.1738], ["H", "2i", 0.0227, 0.0734, 0.6655], ["H", "2i", 0.0537, 0.3335, 0.3636], ["H", "2i", 0.1941, 0.2617, 0.522], ["H", "2i", 0.2031, 0.9769, 0.6252], ["H", "2i", 0.1868, 0.3371, 0.1518], ["H", "2i", 0.3109, 0.3245, 0.9159], ["H", "2i", 0.3647, 0.1354, 0.3628], ["H", "2i", 0.4225, 0.697, 0.035], ["H", "2i", 0.4638, 0.3792, 0.421], ["H", "2i", 0.4228, 0.5466, 0.783], ["H", "2i", 0.4324, 0.7697, 0.7868], ["Cu", "1a", 0, 0, 0], ["C", "2i", 0.085, 0.9661, 0.6799], ["C", "2i", 0.1172, 0.2289, 0.3912], ["C", "2i", 0.3115, 0.2468, 0.3436], ["C", "2i", 0.418, 0.2598, 0.9791], ["C", "2i", 0.4701, 0.3035, 0.1547], ["O", "2i", 0.0255, 0.4911, 0.8361], ["O", "2i", 0.1744, 0.8172, 0.1642], ["O", "2i", 0.1909, 0.7596, 0.4083], ["O", "2i", 0.3869, 0.6542, 0.2808], ["S", "2i", 0.2515, 0.0078, 0.8923], ["Cl", "2i", 0.1815, 0.6849, 0.255]], "relaxed_in": "r²SCAN+rVV10", "starting_structure": "a measured one from the Crystallography Open Database"}, "values": {"mean_charges_e": {"N": -1.08, "H": 0.1, "Cu": 0.92, "C": 0.09, "O": -1.06, "S": 0.01, "Cl": 3.29}, "charges_of_unlike_sites_e": {"H1": 0.09, "H2": 0.04, "H3": 0.05, "H4": 0.08, "H5": 0.43, "H6": 0.07, "H7": 0.07, "H8": 0.12, "H9": 0.04, "H10": 0.06, "H11": 0.05, "C1": -0.11, "C2": 0.02, "C3": 0.31, "C4": -0.11, "C5": 0.32}, "mean_basin_volumes_Å3": {"N": 9.8, "H": 5.7, "Cu": 10.7, "C": 8.1, "O": 16.6, "S": 19.9, "Cl": 5.5}}, "ground_state": {"method": "r²SCAN+rVV10", "program": "our DFT code", "energy_above_hull_meV_per_atom": 531, "magnetic_order": "ferromagnetic", "kind_of_order_is_decided_in_this_method": false}, "notes_on_the_results": {"notes": ["The remaining notes are on the crystal's structure and ground state.", "The magnetic order is undecided, since the lowest states are too close to rank with confidence.", "The gap depends on the order: in r²SCAN+rVV10 and on the same k-points, another state, with opposed spins and no net moment, has a gap that is 0.06 eV wider."]}, "run_times": {"this_property": ["Our DFT code, r²SCAN+rVV10 single point with Bader charges (47 atoms, 100 k-points, spin-polarised): 1.7 min on 16 vCPUs (AMD EPYC)."]}}